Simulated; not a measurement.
{"fragment": "CH2", "formula": "CH2", "face": "Mo₅Si₃(110)", "about": "Part of a network of reactions for the thermal atomic layer deposition of Mo5Si3 on itself. The slab was cut from the crystal at rev-vdW-DF2's lattice (a = 9.661, c = 4.905 Å), and is 6.8 Å thick, with its lowest 39% of atoms held and Si outermost. In rev-vdW-DF2 it had the lowest surface energy of 18 endings of 3 low-index faces that aren't polar, each in its smallest cell, at chemical potentials midway between those of the film's equilibria with its two neighbouring solids. In rev-vdW-DF2's tests of this slab with Cl, CO and an adatom, a finer k-mesh than the energies' moved an energy of adsorption by up to 0.01 eV (0.7%), a wider cell (where the site was the same) by 0.010 eV (0.5%), and more held layers by 0.11 eV (5.8%), where the percentages are of those energies' mean size.", "method": "Plane-wave PAW DFT. rev-vdW-DF2 made the structures and vibrations, from starts that learned potentials proposed, and r²SCAN+rVV10, optB88-vdW and RPBE are single points on those structures. optB88-vdW is close kin to rev-vdW-DF2, so their agreement shows little, and RPBE has no dispersion, so it binds large fragments too weakly. A star marks what is adsorbed. Each fragment is alone in its cell on a clean face, where a film that grows is crowded and rough. Energies are electronic, with no zero-point energy unless they say so. The slab is Mo30Si24, with its lowest 21 atoms held, in a cell of 1.01 nm² by 22.5 Å, with a dipole correction. Its k-mesh is 2×2 shifted for structures and 3×3 for energies, which are extrapolated from a Gaussian smearing of 0.2 eV. Each energy had a search for lower electronic states. rev-vdW-DF2's also tested for a magnet, and the other methods have spin only where it found one. Free molecules and solids were relaxed in rev-vdW-DF2 too, in cells and meshes of their own, and each method has one cutoff for them and the slab. Atoms count as bonded within 1.22 times the sum of their covalent radii plus 0.1 Å, and hollows of different stacking aren't told apart. Wavenumbers are with the slab held still, so by the reduced mass the stretch of a bond to one of its atoms is too low, by up to about half where that atom is much the lighter.", "search": "The learned potential PET-MAD relaxed 32 starts, which were made by docking it at random sites. It then tried 16 changes to the lowest. Another learned potential relaxed 96 more starts. DFT relaxed 3 of the proposed structures.", "known_errors": ["Against 9 binding energies of H, O and small molecules on Ru, Rh and Ir, derived from measurements, the mean absolute error was 0.33 eV (29% of the mean size) in rev-vdW-DF2, 0.49 (43%) in r²SCAN+rVV10, 0.33 (29%) in optB88-vdW and 0.29 (25%) in RPBE. In rev-vdW-DF2, all of them were too strong. RPBE's error is mostly that of NH₃ and two alkanes, which it binds too weakly or not at all. In rev-vdW-DF2, 7 differences between them of over 0.2 eV (0.61 on average) were 25% off, and 100% had the right sign. So rev-vdW-DF2 missed our pass mark (0.2 eV and 25%, with differences under 50% off and 85% right in sign). Trends between faces are barely tested. No measured case had a halogen, a precursor or a large ligand, or was on Mo or a compound.", "A random 75 early fragments were searched again, about three times as hard and from another seed. In rev-vdW-DF2 that found a state over 0.1 eV lower (3% of a mean formation energy) in 6 of them, by at most 0.8 eV. The larger ones among them had had about 50 to 65 starts on PET-MAD, where later ones have 112."], "formation_energy_eV": {"reaction": "CH4(g) → CH2* + H2(g)", "rev-vdW-DF2": 0.62, "r²SCAN+rVV10": 0.61, "optB88-vdW": 0.61, "RPBE": 0.92, "range": "0.31 eV, 45% of their mean size (0.01 eV without RPBE)", "signs": "agree"}, "in_rev-vdW-DF2": {"bonded": "C to 2 Si", "bonds_to_the_slab_Å": {"C1–Si(s)": [1.92, 1.92]}, "own_bonds_Å": {"C1–H2": 1.1, "C1–H3": 1.1}, "bader_charge_e": -1.23, "bader_charges_e": {"C1": -1.33, "H2": 0.05, "H3": 0.05}, "work_function_eV": {"clean": 4.92, "with_it": 4.61}, "largest_move_of_a_slab_atom_Å": 0.15, "wavenumbers_cm-1": "139 421 587 629 782 878 1330 2952 3027", "poses_and_their_eV_above_it_on_the_structures_mesh": [["C to 2 Si", 0.0], ["C to 2 Mo and 1 Si; H to 1 Mo", 0.07], ["C to 2 Mo", 0.24]], "structure_Å": "C1 0.00 0.00 1.46; H2 0.65 0.70 2.01; H3 -0.58 -0.63 2.15; Si(s) 0.79 -0.98 0.02; Si(s) -1.04 0.72 0.02"}, "run_times": ["a search for a fragment's poses with the learned potential PET-MAD (57 atoms): 116 s on 16 vCPUs (Intel Xeon).", "relaxations with a learned potential, and not DFT (57 atoms): 8 s on one shared H100.", "rev-vdW-DF2 relaxation of a slab, 4 runs (54 to 57 atoms): 20 to 141 s each on 16 vCPUs (AMD EPYC, Intel Xeon).", "rev-vdW-DF2 single point on a slab, with a search for lower electronic states, 4 runs (54 to 57 atoms): 14 to 299 s each on 16 vCPUs (AMD EPYC, Intel Xeon).", "r²SCAN+rVV10 single point on a slab, with a search for lower electronic states, 2 runs (54 to 57 atoms): 88 to 105 s each on 16 vCPUs (AMD EPYC, Intel Xeon).", "optB88-vdW single point on a slab, with a search for lower electronic states, 2 runs (54 to 57 atoms): 19 to 59 s each on 16 vCPUs (AMD EPYC, Intel Xeon).", "RPBE single point on a slab, with a search for lower electronic states, 2 runs (54 to 57 atoms): 16 to 44 s each on 16 vCPUs (AMD EPYC, Intel Xeon).", "rev-vdW-DF2 force constants of an adsorbate by finite differences in the DFT code (57 atoms): 859 s on 16 vCPUs (Intel Xeon)."]}